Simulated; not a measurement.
{"formula": "AgAlTeSe", "space_group": "Cc", "property": "Seebeck coefficient against doping and temperature", "of": {"carriers": "electrons"}, "method": {"name": "Boltzmann equation at a constant relaxation time, on HSE06's bands with spin–orbit coupling, as our own script fitted them to its levels and r²SCAN's", "program": "The DFT code and BoltzTraP2 26.3.1", "known_error": "In our only tests with gaps over 1 eV in r²SCAN, on three oxides and TiCoSb, whose gaps reach 2.2 eV, it fell short of all 14 measured coefficients, typically by a third."}, "notes": ["BoltzTraP2 interpolated the bands from 315 k-points that symmetry leaves distinct, and misses further points near the edges by about 1 meV.", "Each mass is that of one parabolic band with as many electrons and the same conductivity or Seebeck coefficient.", "The values without an axis are for grains of all orientations side by side. In so low a symmetry the axes are the conductivity's principal ones, which are found anew at each doping and temperature.", "While one sign of carrier conducts, the coefficient depends on how the relaxation time changes with energy, and not on its length. The second set of values has scattering in proportion to the density of states, which in doped crystals missed measurements by more, nearly always falling short, and sometimes had the wrong sign.", "The highest power factor is sought among the dopings of 10¹⁷ to 10²¹ per cm³ that give the coefficient the carriers' own sign, and leave the Fermi level within 0.5 eV of the gap.", "Doping only moves the Fermi level in the static crystal's bands, which is crude at 10²¹ per cm³. Phonon drag and polarons are left out, and whether the crystal can be so doped or so heated isn't calculated.", "The remaining notes are on the crystal's structure and ground state.", "r²SCAN+rVV10 puts Cu's and Ag's filled d levels too high, so such a compound's gap is typically 0.6 to 1.1 eV too narrow, and can close."], "caution": "Some of these results are doubtful; see the notes after them.", "structure": {"cell": {"a": 8.705, "b": 8.71, "c": 7.09, "beta": 126.13}, "sites": [["Ag", "4a", 0, 0.1357, 0], ["Al", "4a", 0.023, 0.3859, 0.4986], ["Te", "4a", 0.1528, 0.1362, 0.7495], ["Se", "4a", 0.1247, 0.3927, 0.2487]], "relaxed_in": "r²SCAN+rVV10", "starting_structure": "a calculated one from the Open Quantum Materials Database"}, "values": {"net_doping_per_cm3": [1e+18, 1e+19, 1e+20, 1e+21], "seebeck_coefficient_microvolt_per_K": {"300 K": [-256, -95, -25, null], "600 K": [-345, -163, -50, null], "900 K": [-401, -212, -78, null]}, "seebeck_coefficient_with_scattering_by_density_of_states_microvolt_per_K": {"300 K": [-207, -61, -7, null], "600 K": [-291, -115, -15, null], "900 K": [-342, -156, -24, null]}, "seebeck_coefficient_by_axis_microvolt_per_K": {"best conducting": {"300 K": [-256, -95, -26, null], "600 K": [-346, -163, -51, null], "900 K": [-402, -213, -79, null]}, "second": {"300 K": [-256, -95, -25, null], "600 K": [-346, -163, -50, null], "900 K": [-401, -213, -78, null]}, "third": {"300 K": [-255, -95, -25, null], "600 K": [-345, -163, -49, null], "900 K": [-401, -212, -76, null]}}, "conductivity_over_relaxation_time_1e18_per_ohm_m_s": {"300 K": [0.17, 1.6, 12, null], "600 K": [0.16, 1.6, 12, null], "900 K": [0.15, 1.5, 12, null]}, "conductivity_over_relaxation_time_by_axis_1e18_per_ohm_m_s": {"best conducting": {"300 K": [0.18, 1.7, 13, null], "600 K": [0.17, 1.6, 13, null], "900 K": [0.16, 1.5, 12, null]}, "second": {"300 K": [0.17, 1.6, 12, null], "600 K": [0.16, 1.5, 12, null], "900 K": [0.15, 1.4, 11, null]}, "third": {"300 K": [0.17, 1.6, 12, null], "600 K": [0.16, 1.5, 11, null], "900 K": [0.15, 1.4, 11, null]}}, "fermi_level_above_the_conduction_band_bottom_eV": {"300 K": [0.0, 0.1, 0.42, null], "600 K": [-0.07, 0.08, 0.41, null], "900 K": [-0.17, 0.04, 0.39, null]}, "conductivity_mass_in_electron_masses": {"300 K": [0.16, 0.17, 0.23, null], "600 K": [0.17, 0.18, 0.24, null], "900 K": [0.18, 0.19, 0.24, null]}, "seebeck_mass_in_electron_masses": {"300 K": [0.15, 0.16, 0.18, null], "600 K": [0.16, 0.16, 0.18, null], "900 K": [0.16, 0.17, 0.19, null]}, "highest_power_factor_over_relaxation_time_1e10_W_per_m_K2_s": {"300 K": 1.6, "600 K": 4.3, "900 K": 7.6}, "doping_at_that_power_factor_per_cm3": {"300 K": 5e+18, "600 K": 2e+19, "900 K": 3e+19}, "seebeck_coefficient_at_that_power_factor_microvolt_per_K": {"300 K": -131, "600 K": -135, "900 K": -135}, "gap_of_these_bands_eV": 2.05}, "ground_state": {"method": "r²SCAN+rVV10", "program": "dft", "energy_above_hull_meV_per_atom": 25, "magnetic_order": "none"}, "notes_on_the_results": {"notes": ["The bands are r²SCAN's, corrected by a fit to HSE06's own levels at 44 k-points. Near the edges the fit misses a point that is left out of it by about 3 meV, on average.", "The bands have a gap of 2.05 eV, against a gap of 1.63 eV in r²SCAN with spin–orbit coupling.", "Within 0.3 eV of their bottom, the conduction bands have minima at Γ (one valley).", "A null Seebeck coefficient at one doping is where the Fermi level would lie over 0.5 eV beyond the gap, which wasn't calculated."]}, "run_times": {"this_property": ["r²SCAN single point, 2 runs (8 atoms): 9 s (48 k-points) and 17 s (180 k-points) on 4 vCPUs (AMD EPYC).", "r²SCAN single point with band energies, 2 runs (8 atoms, 48 k-points): 8 s (bands at 5 k-points) and 24 s (bands at 106 k-points) on 4 vCPUs (AMD EPYC).", "r²SCAN+SOC single point with band energies, 8 runs (8 atoms, 48 k-points): from 7 s (bands at 5 k-points) to 66 s (bands at 83 k-points) on 16 vCPUs, summing to 4.0 min.", "Gaussian-process model of a hybrid's correction to the bands, 3 runs: 2 to 3 s each on 4 vCPUs (AMD EPYC), summing to 7 s.", "HSE06+SOC single point with band energies, 2 runs (8 atoms, 16 k-points, light settings): 2.9 min (bands at 16 k-points) and 3.7 min (bands at 20 k-points) on 16 vCPUs (Intel Xeon).", "BoltzTraP2, band interpolation and Boltzmann transport (8 atoms, 12 bands, 315 irreducible k-points): 25 s on 4 vCPUs (AMD EPYC).", "BoltzTraP2, band interpolation and search for valleys (8 atoms, 12 bands, 315 irreducible k-points): 18 s on 4 vCPUs (AMD EPYC).", "Together these used 2.9 vCPU-hours."]}}